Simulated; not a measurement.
{"formula": "BaS4O13", "space_group": "C2/c", "property": "refractive index and optical absorption", "method": {"name": "r²SCAN by independent particles, moved to HSE06's gap, without excitons, local fields, phonons or spin–orbit coupling", "program": "dft", "known_error": "In our tests on 54 crystals with direct gaps over 1.2 eV, it missed the refractive index measured below the gap by 3% on average, while Abbe numbers were about a quarter too high, and absorption near the edge was often only half the measured."}, "notes": ["The onsets share the error of HSE06's gap. In our tests on 19 crystals other than halides to which it gave over 6 eV, HSE06 missed the measured gap, mostly an edge of absorption, by 0.65 eV on average, and was usually too narrow.", "The remaining notes are on the crystal's structure and ground state.", "The gap in r²SCAN is typically 20 to 30% too narrow, by our tests."], "values": {"refractive_index_at_long_wavelengths": 1.6, "electronic_permittivity": 2.56, "refractive_index_at_589_nm": 1.61, "refractive_index_at_589_nm_by_polarisation": {"at 27° from c": 1.6, "along b": 1.62, "at 18° from a": 1.62}, "birefringence_at_long_wavelengths": 0.015, "birefringence_at_589_nm": 0.016, "abbe_number": 70, "onset_of_direct_absorption_at_1_per_μm_eV": 7.68, "onset_above_band_gap_eV": 0.64, "onset_of_direct_absorption_at_10_per_μm_eV": 8.3, "direct_absorption_at_589_nm_per_μm": 0, "efficiency_of_an_ideal_solar_cell_0.5_μm_thick_by_direct_absorption_percent": 0.0}, "structure": {"cell": {"a": 9.312, "b": 11.847, "c": 9.63, "beta": 98.3}, "sites": [["Ba", "4e", 0, 0.1968, 0.25], ["S", "8f", 0.0964, 0.3274, 0.8821], ["S", "8f", 0.243, 0.0446, 0.5755], ["O", "4e", 0, 0.6092, 0.25], ["O", "8f", 0.0024, 0.2603, 0.9527], ["O", "8f", 0.1292, 0.0152, 0.1293], ["O", "8f", 0.1399, 0.4313, 0.9713], ["O", "8f", 0.157, 0.3938, 0.3257], ["O", "8f", 0.2097, 0.0919, 0.4377], ["O", "8f", 0.2152, 0.2743, 0.8302]], "relaxed_in": "r²SCAN", "starting_structure": "a calculated one from the Materials Project"}, "ground_state": {"method": "r²SCAN", "program": "dft", "energy_above_hull_meV_per_atom": 0, "magnetic_order": "none"}, "notes_on_the_results": {"notes": ["Every transition is moved up by 1.31 eV, which makes the least direct gap 7.05 eV, as in HSE06. That is also its band gap, to within 0.02 eV.", "The transition across r²SCAN's least direct gap, at Γ, is forbidden or nearly so: its Kane energy 2|p|²/m is under 0.01 eV. The first transition at that point whose mean Kane energy is 1 eV or more lies 1.45 eV higher.", "Direct absorption that is under 1 per μm, but can still matter in a thick piece, begins at the least direct gap of 7.05 eV.", "Some polarisation reaches 1 per μm at 7.59 eV, and at 8.08 eV all of them do, a spread of 0.49 eV. The first polarisation lies along b and the last at 34° from c, 90° apart. In between, the strongest absorption falls back to 0.90 per μm, at 8.00 eV.", "Up to 14 eV, the mean ε₂, smoothed, has peaks of 2.9 at 10.0 eV, 3.1 at 11.1 eV and 2.7 at 12.9 eV."]}, "run_times": {"this_property": ["HSE06 single point with band energies (36 atoms, 12 k-points, bands at 1 k-point): 24 s on 16 vCPUs (AMD EPYC).", "r²SCAN single point with independent-particle optics, 2 runs (36 atoms, 32 k-points): 15 s (1 k-point for the optics, 86 empty bands) and 3.8 min (129 empty bands) on 16 vCPUs (AMD EPYC).", "Together these used 71 vCPU-minutes."]}}